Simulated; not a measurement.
{"material": "amorphous SiO₂/largely crystalline HfO₂ with an oxide layer of 50% B and 50% Mg", "family": "dipole layers between amorphous silica and largely crystalline hafnia", "design": {"dopant": "Mg", "codopant": "B", "share": 50}, "added_cations_1e14_per_cm2": {"B": 3.63, "Mg": 3.63}, "method": "Learned potentials made this structure. NEP89 quenched the two films, and PET-MAD relaxed them, and then, with every mass set to 25 u, melted the middle of the stack at 5000 K, held it at 3200 K for 4.5 ps, cooled it to 1400 K in 9 ps and then to 100 K, and relaxed it. r²SCAN at 500 eV (PAW, Γ point, dipole correction) then relaxed it for up to 12 steps, towards 0.12 eV/Å. Atoms tagged 0 stayed where the potentials put them, and those tagged 2 moved as one body. The undoped stacks' and crystalline oxides' values were calculated beforehand in the DFT code, with the same PAW files. A threshold shift is the vacuum step of a blank, which is the same stack with a layer of HfO₂, less this stack's.", "check_against_measurements": "This method missed its check: for six elements, differences between mean shifts were 0.32 V off, where 0.25 was allowed and predicting no change gives 0.44. That supports a large change's direction, and not its size. The other quantities are unchecked.", "limits": "There is no silicon channel, gate metal or fixed charge, and the layer was put at the interface by hand. The potentials have no explicit long-range electrostatics. PET-MAD's energies favour large dipoles more than r²SCAN's do, so it probably exaggerates differences between layers. The slab's free faces can set its gap. The melt's height is fixed by an assumed volume for each oxide, which the added thickness mostly repeats.", "note": "This is one small glass. Its step scatters from glass to glass by 0.6 to 1.2 V, depending on the layer, so only the mean of many is a prediction. A state's shares are as the DFT code divides it among the atoms, and another division would give other shares.", "zero_of_the_shifts": "The blank only adds HfO₂ to HfO₂, which should shift nothing, yet its vacuum step lies 0.26 ± 0.05 V from that of the stack with no layer, for an unknown cause. So the zero of these shifts is unsure by about that much, and those from the blank were mostly more negative than the measured ones. This layer's mean shift is negative from the blank and positive from the stack with no layer, so the calculation doesn't show which way it moves a threshold.", "threshold_shift_of_all_cells_V": {"mean": -0.23, "standard_error": 0.079, "cells": 127, "mean_from_the_stack_with_no_layer": 0.039}, "r2SCAN": {"vacuum_step_hafnia_less_silica_eV": -0.561, "slab_gap_eV": 3.713, "highest_filled_state_shares": {"Si": 0.0, "O": 0.95, "Hf": 0.04, "Mg": 0.0, "B": 0.0}, "lowest_empty_state_shares": {"Si": 0.02, "O": 0.49, "Hf": 0.43, "Mg": 0.05, "B": 0.01}, "threshold_shift_V": -0.812, "largest_force_left_eV_per_angstrom": 0.098, "dopants": {"B": {"effective_coordination_number": 2.96, "oxygen_bond_angstrom": 1.373, "share_of_its_oxygens_on_Si": 0.1, "share_of_its_oxygens_on_Hf": 0.5}, "Mg": {"effective_coordination_number": 3.99, "oxygen_bond_angstrom": 2.003, "share_of_its_oxygens_on_Si": 0.31, "share_of_its_oxygens_on_Hf": 0.69}}, "Si_O_Si_bridges": 46, "oxygens_on_one_Si": 5, "O_O_bonds": 0}, "structure_from_the_learned_potentials": {"cell_angstrom": [10.5, 10.5, 28.0], "elements": "Si Si Si O Si O Si O O O O Si Si Si Si O O Si O Si Si O O Si O Si O O Si O O Si O Si O Si Si O Si Si Si O O O O O O O O Si O O O O Si O O O O O O O O O O O O O O O O O O Hf Hf O O O O O O O O O Hf O O O O O O O O Hf O O O Hf O Hf O O Hf O Hf Hf Hf O O O Hf O O Hf Hf O O Hf O O Hf Hf O O O Hf Hf O O Hf Hf O Hf O O O O Hf Hf O O Hf O O O O O O Mg B B Mg Mg O B Mg O O O B O O", "tags": "101111000111011101011101101001101000010001110000010101001001000001010111211112112111222122212111221211221122222222112222112121111211212112121221111111111111111111", "positions_angstrom": [[3.159, 6.54, 11.292], [4.583, 10.281, 6.078], [5.952, 5.6, 11.037], [0.71, 0.466, 11.096], [10.462, 9.594, 11.288], [8.436, 3.914, 10.001], [7.96, 3.932, 8.463], [3.571, 0.845, 5.32], [2.392, 4.998, 7.582], [2.134, 2.436, 11.942], [5.984, 6.595, 9.724], [8.902, 5.995, 11.906], [2.43, 1.911, 5.836], [1.481, 1.756, 10.61], [5.513, 2.473, 10.374], [2.732, 1.113, 9.788], [4.439, 0.126, 7.68], [3.322, 1.564, 12.594], [9.932, 1.533, 7.336], [9.584, 3.294, 10.945], [8.153, 0.822, 11.257], [4.609, 6.031, 11.828], [4.771, 2.489, 8.858], [2.403, 9.002, 12.83], [5.817, 4.031, 10.633], [3.667, 1.329, 8.482], [3.122, 6.423, 9.681], [2.744, 3.464, 5.408], [8.448, 7.494, 6.634], [9.638, 6.607, 13.217], [3.047, 8.124, 11.666], [3.612, 7.319, 6.365], [1.947, 5.792, 12.022], [7.721, 10.218, 5.896], [0.664, 5.128, 5.716], [2.115, 6.365, 8.413], [6.062, 6.389, 8.103], [9.03, 2.104, 11.863], [2.249, 4.91, 5.957], [8.604, 1.15, 8.19], [9.87, 1.815, 5.732], [4.658, 1.889, 11.697], [0.272, 8.65, 10.029], [9.084, 6.77, 10.492], [9.361, 3.34, 5.395], [0.924, 1.578, 5.267], [7.606, 2.42, 8.005], [9.434, 7.773, 7.912], [8.337, 8.736, 5.594], [10.046, 7.376, 9.344], [4.711, 6.505, 7.243], [6.764, 1.469, 10.516], [7.852, 10.403, 7.509], [8.454, 9.704, 14.574], [9.651, 4.77, 6.138], [9.295, 4.494, 7.711], [0.646, 6.263, 9.024], [6.132, 10.405, 5.551], [3.072, 6.178, 5.308], [9.834, 4.578, 11.957], [4.128, 8.732, 5.778], [7.008, 7.414, 7.328], [8.808, 6.131, 5.804], [6.715, 4.896, 8.093], [2.352, 7.602, 7.374], [0.712, 8.992, 12.694], [8.712, 0.802, 5.153], [2.92, 4.59, 14.269], [2.51, 1.845, 7.464], [8.942, 0.805, 9.708], [7.29, 5.799, 11.971], [0.439, 2.894, 10.118], [8.576, 1.848, 22.774], [3.656, 6.929, 18.64], [8.438, 9.398, 16.697], [9.25, 1.688, 16.72], [2.97, 10.489, 12.621], [8.545, 3.599, 20.82], [7.28, 7.853, 16.886], [7.059, 0.088, 17.597], [0.891, 8.834, 22.847], [1.754, 9.79, 18.041], [4.68, 5.258, 19.161], [4.351, 2.277, 16.627], [4.7, 5.336, 21.304], [8.579, 8.841, 22.783], [8.543, 0.088, 20.828], [3.66, 4.567, 16.72], [5.82, 3.59, 21.007], [3.33, 1.841, 22.786], [8.548, 7.098, 20.818], [4.737, 1.799, 19.177], [0.575, 7.093, 21.018], [1.255, 3.839, 18.999], [6.94, 2.924, 17.918], [2.007, 5.698, 18.492], [3.331, 8.832, 22.774], [7.289, 7.09, 22.4], [10.053, 2.108, 19.182], [9.956, 5.345, 21.305], [1.641, 0.804, 15.887], [6.052, 3.707, 13.631], [7.284, 3.594, 22.4], [3.296, 7.07, 20.826], [0.435, 6.394, 17.138], [0.589, 0.998, 17.686], [9.956, 8.84, 21.317], [3.29, 0.093, 20.829], [3.291, 3.581, 20.82], [3.329, 5.328, 22.78], [9.956, 1.842, 21.312], [0.889, 1.842, 22.842], [0.886, 5.342, 22.838], [7.287, 0.092, 22.408], [3.71, 6.044, 15.461], [6.936, 5.556, 17.183], [0.568, 3.592, 21.021], [2.04, 0.088, 22.417], [6.14, 8.838, 22.832], [0.569, 0.089, 21.034], [3.47, 0.204, 18.786], [5.085, 3.491, 18.09], [6.135, 5.341, 22.829], [2.094, 1.758, 18.844], [8.576, 5.349, 22.771], [8.202, 1.509, 18.434], [2.459, 9.431, 16.149], [4.111, 10.076, 16.853], [5.529, 5.746, 14.771], [2.039, 7.084, 22.411], [0.966, 5.035, 13.58], [10.158, 8.132, 16.25], [4.699, 1.842, 21.31], [9.578, 10.131, 18.162], [6.137, 1.847, 22.833], [6.497, 0.549, 14.862], [9.304, 5.187, 16.571], [4.707, 8.836, 21.307], [2.674, 2.962, 15.559], [5.815, 0.091, 21.023], [1.116, 5.979, 15.35], [2.04, 3.588, 22.409], [5.821, 7.086, 21.009], [1.076, 3.265, 17.048], [8.914, 9.812, 11.621], [2.701, 8.444, 14.323], [10.256, 5.13, 19.06], [7.623, 4.569, 15.142], [5.859, 1.883, 13.491], [7.467, 0.058, 14.048], [6.408, 6.831, 17.046], [9.869, 8.288, 14.158], [5.593, 0.755, 16.493], [0.701, 3.288, 14.431], [6.347, 4.661, 14.467], [9.877, 3.329, 15.872], [2.561, 7.455, 16.871], [4.254, 8.813, 19.223], [5.044, 6.999, 17.072], [7.956, 5.146, 16.33], [7.284, 0.571, 12.766], [3.743, 1.931, 14.086]]}, "structure_after_r2SCAN": {"cell_angstrom": [10.5, 10.5, 28.0], "elements": "Si Si Si O Si O Si O O O O Si Si Si Si O O Si O Si Si O O Si O Si O O Si O O Si O Si O Si Si O Si Si Si O O O O O O O O Si O O O O Si O O O O O O O O O O O O O O O O O O Hf Hf O O O O O O O O O Hf O O O O O O O O Hf O O O Hf O Hf O O Hf O Hf Hf Hf O O O Hf O O Hf Hf O O Hf O O Hf Hf O O O Hf Hf O O Hf Hf O Hf O O O O Hf Hf O O Hf O O O O O O Mg B B Mg Mg O B Mg O O O B O O", "tags": "101111000111011101011101101001101000010001110000010101001001000001010111211112112111222122212111221211221122222222112222112121111211212112121221111111111111111111", "positions_angstrom": [[3.105, 6.733, 11.266], [4.583, 10.281, 6.078], [5.862, 5.69, 11.037], [0.686, 0.559, 11.053], [10.42, 9.707, 11.308], [8.393, 3.979, 10.003], [7.96, 3.932, 8.463], [3.571, 0.845, 5.32], [2.392, 4.998, 7.582], [2.082, 2.575, 11.899], [5.95, 6.645, 9.702], [8.792, 6.15, 11.866], [2.43, 1.911, 5.836], [1.455, 1.856, 10.583], [5.473, 2.559, 10.374], [2.717, 1.182, 9.787], [4.439, 0.126, 7.68], [3.266, 1.771, 12.626], [9.932, 1.533, 7.336], [9.576, 3.436, 10.947], [8.121, 0.96, 11.266], [4.528, 6.174, 11.803], [4.771, 2.489, 8.858], [2.389, 9.182, 12.84], [5.729, 4.126, 10.623], [3.667, 1.329, 8.482], [3.121, 6.531, 9.662], [2.744, 3.464, 5.408], [8.448, 7.494, 6.634], [9.5, 6.861, 13.142], [3.052, 8.329, 11.658], [3.612, 7.319, 6.365], [1.816, 6.079, 11.933], [7.721, 10.218, 5.896], [0.664, 5.128, 5.716], [2.115, 6.365, 8.413], [6.062, 6.389, 8.103], [9.032, 2.232, 11.848], [2.249, 4.91, 5.957], [8.604, 1.15, 8.19], [9.87, 1.815, 5.732], [4.619, 2.021, 11.714], [0.199, 8.717, 10.071], [8.984, 6.843, 10.42], [9.361, 3.34, 5.395], [0.924, 1.578, 5.267], [7.606, 2.42, 8.005], [9.434, 7.773, 7.912], [8.337, 8.736, 5.594], [10.037, 7.424, 9.352], [4.711, 6.505, 7.243], [6.748, 1.598, 10.493], [7.852, 10.403, 7.509], [8.361, 10.075, 14.549], [9.651, 4.77, 6.138], [9.295, 4.494, 7.711], [0.649, 6.312, 9.049], [6.132, 10.405, 5.551], [3.072, 6.178, 5.308], [9.76, 4.763, 11.921], [4.128, 8.732, 5.778], [7.008, 7.414, 7.328], [8.808, 6.131, 5.804], [6.715, 4.896, 8.093], [2.352, 7.602, 7.374], [0.699, 9.145, 12.715], [8.712, 0.802, 5.153], [2.734, 5.028, 14.228], [2.51, 1.845, 7.464], [8.899, 0.83, 9.72], [7.198, 5.922, 11.956], [0.404, 3.002, 10.09], [8.329, 2.541, 22.659], [3.438, 7.569, 18.55], [8.248, 9.931, 16.666], [9.05, 2.195, 16.627], [2.927, 10.691, 12.713], [8.298, 4.292, 20.704], [7.018, 8.424, 16.741], [6.869, 0.622, 17.597], [0.644, 9.527, 22.732], [1.608, 10.406, 17.931], [4.506, 5.93, 19.054], [4.207, 2.836, 16.573], [4.453, 6.029, 21.189], [8.332, 9.533, 22.668], [8.296, 0.78, 20.712], [3.421, 5.108, 16.676], [5.573, 4.283, 20.892], [3.083, 2.534, 22.671], [8.301, 7.791, 20.703], [4.536, 2.476, 19.086], [0.328, 7.786, 20.903], [1.059, 4.434, 18.912], [6.756, 3.478, 17.792], [1.841, 6.261, 18.461], [3.084, 9.524, 22.659], [7.042, 7.782, 22.285], [9.846, 2.732, 19.073], [9.709, 6.037, 21.19], [1.474, 1.36, 15.805], [5.804, 4.107, 13.602], [7.037, 4.287, 22.285], [3.049, 7.763, 20.711], [0.247, 6.901, 17.089], [0.394, 1.578, 17.609], [9.709, 9.532, 21.202], [3.043, 0.786, 20.714], [3.044, 4.274, 20.705], [3.082, 6.02, 22.665], [9.709, 2.535, 21.197], [0.642, 2.535, 22.727], [0.639, 6.035, 22.723], [7.04, 0.784, 22.293], [3.449, 6.588, 15.384], [6.675, 6.121, 17.046], [0.321, 4.285, 20.906], [1.793, 0.781, 22.302], [5.893, 9.53, 22.716], [0.322, 0.782, 20.919], [3.308, 0.858, 18.667], [4.925, 4.149, 17.989], [5.888, 6.034, 22.714], [1.902, 2.383, 18.736], [8.329, 6.041, 22.656], [7.997, 2.068, 18.367], [2.304, 9.988, 16.066], [3.943, 10.659, 16.721], [5.252, 6.202, 14.664], [1.792, 7.777, 22.296], [0.81, 5.44, 13.54], [9.925, 8.602, 16.239], [4.452, 2.534, 21.195], [9.412, 10.686, 18.112], [5.89, 2.54, 22.718], [6.477, 1.004, 14.865], [9.059, 5.745, 16.432], [4.46, 9.528, 21.192], [2.516, 3.439, 15.518], [5.568, 0.784, 20.908], [0.952, 6.485, 15.266], [1.793, 4.281, 22.294], [5.574, 7.779, 20.894], [0.862, 3.841, 16.956], [8.885, 9.958, 11.702], [2.715, 8.668, 14.348], [10.052, 5.764, 18.876], [7.363, 5.084, 15.036], [5.792, 2.266, 13.462], [7.389, 0.419, 14.033], [6.151, 7.4, 16.902], [9.667, 8.548, 14.166], [5.462, 1.326, 16.43], [0.499, 3.727, 14.368], [6.078, 5.119, 14.392], [9.666, 3.862, 15.809], [2.271, 8.042, 16.854], [4.051, 9.477, 19.115], [4.782, 7.575, 16.916], [7.714, 5.692, 16.208], [7.189, 0.823, 12.731], [3.634, 2.279, 14.083]]}, "run_times": ["melt and quench of 2 cells with the learned potential PET-MAD, 64 runs (162 atoms): 2,674 to 4,575 s each on 4 vCPUs (AMD EPYC, Intel Xeon).", "r²SCAN relaxation, 128 runs (162 atoms): 99 to 1,332 s each on 16 vCPUs (AMD EPYC, Intel Xeon).", "HSE06 single point, 4 runs (162 atoms): 365 to 832 s each on 16 vCPUs (AMD EPYC, Intel Xeon)."]}